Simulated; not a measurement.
{"formula": "Ca2HfZrO6", "space_group": "P2_1/c", "property": "electric field gradients and quadrupole couplings", "method": {"name": "r²SCAN", "program": "dft", "known_error": "In our tests on 74 crystals, 83 quadrupole couplings of various elements lay typically 10% from the measured ones, and within 25% four times in five, though small ones can be far off."}, "notes": ["The gradients are for atoms at rest. Vzz is the tensor's principal value of largest size. A coupling is the size of eQVzz/h, for the isotope's tabulated quadrupole moment Q (Stone, IAEA, INDC(NDS)-0833, 2021). A site's number counts its element's sites in the structure's order.", "Spin–orbit coupling is left out, which can move the gradients at and beside Hf. In our tests it moved some heavy elements' by next to nothing, and Bi's in Bi₂Se₃ by over half.", "The remaining notes are on the crystal's structure and ground state.", "The gap in r²SCAN is typically 20 to 30% too narrow, by our tests."], "values": {"sites": {"Ca": {"Vzz_1e21_V_per_m2": -2.54, "asymmetry": 0.33, "isotope": "43Ca", "quadrupole_coupling_size_MHz": 2.51, "highest_NQR_line_MHz": 0.531}, "Hf": {"Vzz_1e21_V_per_m2": 5.58, "asymmetry": 0.53, "isotope": "177Hf", "quadrupole_coupling_size_MHz": 455, "highest_NQR_line_MHz": 94.6}, "Zr": {"Vzz_1e21_V_per_m2": 2.38, "asymmetry": 0.48, "isotope": "91Zr", "quadrupole_coupling_size_MHz": 10.1, "highest_NQR_line_MHz": 2.92}, "O1": {"Vzz_1e21_V_per_m2": 1.3, "asymmetry": 0.45, "Vzz_axis": "at 87° to its shortest bond (to Hf)", "isotope": "17O", "quadrupole_coupling_size_MHz": 0.807, "highest_NQR_line_MHz": 0.233}, "O2": {"Vzz_1e21_V_per_m2": 1.31, "asymmetry": 0.31, "Vzz_axis": "at 86° to its shortest bond (to Hf)", "isotope": "17O", "quadrupole_coupling_size_MHz": 0.811, "highest_NQR_line_MHz": 0.239}, "O3": {"Vzz_1e21_V_per_m2": -0.46, "asymmetry": 0.79, "Vzz_axis": "at 89° to its shortest bond (to Hf)", "isotope": "17O", "quadrupole_coupling_size_MHz": 0.283, "highest_NQR_line_MHz": 0.078}}}, "structure": {"cell": {"a": 5.567, "b": 5.753, "c": 9.737, "beta": 124.85}, "sites": [["Ca", "4e", 0.2367, 0.051, 0.7501], ["Hf", "2a", 0, 0, 0], ["Zr", "2d", 0.5, 0, 0.5], ["O", "4e", 0.1407, 0.2016, 0.4436], ["O", "4e", 0.2449, 0.6998, 0.444], ["O", "4e", 0.3549, 0.0401, 0.2489]], "relaxed_in": "r²SCAN", "starting_structure": "a calculated one from the Alexandria database"}, "ground_state": {"method": "r²SCAN", "program": "dft", "energy_above_hull_meV_per_atom": 0, "magnetic_order": "none"}, "notes_on_the_results": {"notes": ["By Löwdin's projections, O1's p orbital along the axis of Vzz holds 1.67 electrons, and the two across it 1.68 each on average; O2's p orbital along the axis of Vzz holds 1.67 electrons, and the two across it 1.68 each on average; O3's p orbital along the axis of Vzz holds 1.69 electrons, and the two across it 1.67 each on average. These counts move charge from anions to cations, so they compare only between sites with like neighbours, and to about 0.03 electron. In our tests an imbalance of under 0.2 electron followed the gradient poorly."]}, "run_times": {"this_property": ["r²SCAN single point with electric field gradients (20 atoms, 150 k-points): 12 s on 16 vCPUs (AMD EPYC).", "r²SCAN single point (20 atoms, 150 k-points): 15 s on 16 vCPUs (AMD EPYC).", "Together these used 7.2 vCPU-minutes."]}}